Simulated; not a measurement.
{"formula": "K6Co2O7", "space_group": "P2_1/c", "property": "orbital make-up of the electronic states", "method": {"name": "r²SCAN+U (U = 2.3 eV on Co), with Löwdin's projections of the states", "program": "our DFT code", "known_error": "In our tests on eleven compounds of Cr to Ni, VASP's U, which acts on other orbitals than our DFT code's, gave the d states 1 to 9 points more of the valence edge, in one made the lowest empty state another band's, and moved the d states' centre up by up to 0.4 eV and the anion's p down by up to 0.6 in the five where those were compared, while another choice of orbitals often changes a share by 10 to 60% of itself."}, "notes": ["Our DFT code projects the states on free atoms' orbitals, made orthogonal by Löwdin's method, and our own script averages over energy, so counts and shares are approximate.", "A shell's centre is the mean energy of the middle 80% of its filled states, over all its element's atoms, and its marks are the means around their 10% and 90% points. Its count includes its share of the bonds, so a formally empty shell has one too.", "What a shell has below the lowest energy that is counted, as in the 2s bands of N, O and F, is left out, so its count can be short.", "Energies are from the valence-band top, and states are counted down to −12 eV, or −17 for K 3p. A shell may have gaps between its marks, so its centre is a mean and needn't be a level. Weight in a distant band can pull a mark far out, and the centre too.", "The U lowers the filled states of the shell that it acts on and raises the empty ones, so these figures depend on its size.", "The shares of the highest filled and the lowest empty state are means over any states that are degenerate with them. Those within 0.3 eV can differ, since a flatter band nearby can outweigh that state.", "The rest of the states lies in shells that aren't named, such as most elements' outer s, or in no orbital, as between the atoms. Most metals' empty p shells aren't projected on, so their neighbours' counts and shares take in part of that weight.", "The remaining notes are on the crystal's structure and ground state.", "In our tests on oxides, the gap in r²SCAN with a U missed measured ones by 0.5 eV on average, and was about as often too wide as too narrow.", "r²SCAN+U can choose the wrong magnetic order, or give one to a crystal that really has none."], "values": {"filled_shells": {"K 3p": {"electrons_per_atom": 6.0, "centre_eV": -12.61, "lower_mark_eV": -13.2, "upper_mark_eV": -12.1}, "Co 3d": {"electrons_per_atom": 6.7, "centre_eV": -4.84, "lower_mark_eV": -6.5, "upper_mark_eV": -1.2}, "O 2p": {"electrons_per_atom": 5.1, "centre_eV": -1.76, "lower_mark_eV": -3.9, "upper_mark_eV": -0.3}}, "shares_within_0.3_eV_of_the_valence_band_top_percent": {"O 2p": 80, "Co 3d": 16, "the rest": 4}, "shares_within_0.3_eV_of_the_conduction_band_bottom_percent": {"Co 3d": 66, "O 2p": 30, "the rest": 4}, "shares_of_the_highest_filled_state_percent": {"O 2p": 81, "Co 3d": 17, "the rest": 3}, "shares_of_the_lowest_empty_state_percent": {"Co 3d": 66, "O 2p": 29, "the rest": 4}}, "structure": {"cell": {"a": 6.551, "b": 9.07, "c": 11.023, "beta": 124.07}, "sites": [["K", "4e", 0.0808, 0.204, 0.2134], ["K", "4e", 0.3046, 0.5259, 0.0591], ["K", "4e", 0.4385, 0.1513, 0.0703], ["Co", "4e", 0.1883, 0.6428, 0.6357], ["O", "2a", 0, 0, 0], ["O", "4e", 0.0041, 0.1987, 0.4303], ["O", "4e", 0.2508, 0.5922, 0.8087], ["O", "4e", 0.4658, 0.6655, 0.6428]], "relaxed_in": "r²SCAN+U (U = 2.3 eV on Co)", "starting_structure": "a calculated one from the Materials Project"}, "ground_state": {"method": "r²SCAN+U", "program": "our DFT code", "energy_above_hull_meV_per_atom": 0, "magnetic_order": "antiferromagnetic"}, "notes_on_the_results": {"notes": ["The highest energy at which K 3p holds most of the states is −11.98 eV, and the next band begins 5.30 eV above that."]}, "run_times": {"this_property": ["Our DFT code, r²SCAN+U single point with density of states (30 atoms, 36 k-points, 324-point k-mesh for the density of states, spin-polarised): 9.2 min on 16 vCPUs (AMD EPYC)."]}}